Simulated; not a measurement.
{"formula": "CrRhGeO6", "space_group": "P4_2nm", "property": "magnetic moments under pressure", "method": {"name": "r²SCAN+U (U = 1 eV on Cr), from cells of slightly less and more volume with the shape and atoms relaxed, at 0 K", "program": "dft", "known_error": "In our tests of r²SCAN on three strongly magnetic metals, the net moment's fall with pressure was within 12% of the measured one in two of them, but three times too small in YFe₂, and in 29 crystals whose d ln m/d ln V was 1 or more, another meta-GGA found no magnetic order in half, and typically differed by a factor of two in the rest."}, "notes": ["The remaining notes are on the crystal's structure and ground state.", "r²SCAN+U can choose the wrong magnetic order, or give one to a crystal that really has none."], "caution": "The crystal's structure or ground state is in some doubt; see the notes after the results.", "values": {"log_moment_slope_with_log_volume": 1.18, "hydrostatic_bulk_modulus_GPa": 245}, "structure": {"cell": {"a": 4.442, "c": 8.922}, "sites": [["Cr", "2a", 0, 0, 0], ["Rh", "2a", 0, 0, 0.334], ["Ge", "2a", 0, 0, 0.6676], ["O", "4c", 0.1909, 0.1909, 0.8315], ["O", "4c", 0.1959, 0.1959, 0.5052], ["O", "4c", 0.2003, 0.2003, 0.1627]], "relaxed_in": "r²SCAN+U (U = 1 eV on Cr)", "starting_structure": "a calculated one from the Alexandria database"}, "ground_state": {"method": "r²SCAN+U", "program": "dft", "energy_above_hull_meV_per_atom": 31, "magnetic_order": "ferrimagnetic"}, "notes_on_the_results": {"notes": ["With 2% less and more volume (steps of 0.02 in ln V), and the shape and atoms relaxed, in the same magnetic order, the pressure changes by +5.16 and −4.66 GPa, which is a bulk modulus of 245 GPa. Each 1% of volume changes a by 0.38% and c by 0.23%.", "The integral of the spin density's size, which is 0.45 μB per atom, changes by −2.32% when squeezed and by +2.38% when stretched, so d ln m/d ln V is 1.18. The net moment doesn't change.", "The remaining notes are on the crystal's structure and ground state.", "The crystal comes out as a metal with its U, which suits insulators: a U favours moments, and an order of charges or orbitals that would open a gap can be missed.", "The ground state leaves out spin–orbit coupling, which is strong on Rh, and can change or remove the moments, and with them the order and any gap."]}, "run_times": {"this_property": ["r²SCAN+U relaxation in a fixed cell, 5 runs (18 atoms, 486 k-points, spin-polarised): from 43 s (1 step) to 2.8 min (3 steps) on 16 vCPUs (Intel Xeon), summing to 8.0 min."]}}